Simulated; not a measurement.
{"formula": "RaF2", "space_group": "Fm-3m", "property": "refractive index and optical absorption", "method": {"name": "r²SCAN with spin–orbit coupling, by independent particles, with the shift that would give HSE06's gap without the coupling, and without excitons, local fields or phonons", "program": "dft", "known_error": "In our tests it missed 15 measured gaps of compounds of Tl, Pb or Bi by 0.4 eV on average, mostly too low, and eight refractive indices were 4% too high."}, "notes": ["Each transition is smeared by 0.1 eV, which limits how well an onset is placed.", "The onsets rest on HSE06's gap, which is too narrow in such halides, and leave out excitons, which lower a real edge and so take back part of that error. In our tests on five, that gap lay from 1.5 eV under the measured edge of absorption to 0.3 above it.", "The remaining notes are on the crystal's structure and ground state.", "Nearly all the compounds of Ra from which the hull is built are copies of like elements' compounds, so a missing competing phase is likelier than usual.", "The gap of a halide in r²SCAN is typically 25 to 35% too narrow, by our tests.", "With spin–orbit coupling a gap in r²SCAN is usually too narrow, so it needn't be nearer the real one than the gap without."], "structure": {"cell": {"a": 6.391}, "sites": [["Ra", "4a", 0, 0, 0], ["F", "8c", 0.25, 0.25, 0.25]], "relaxed_in": "r²SCAN", "starting_structure": "a measured one from the Crystallography Open Database"}, "values": {"refractive_index_at_long_wavelengths": 1.52, "electronic_permittivity": 2.33, "refractive_index_at_589_nm": 1.53, "abbe_number": 89, "onset_of_direct_absorption_at_1_per_μm_eV": 7.98, "onset_above_band_gap_eV": 0.27, "onset_of_direct_absorption_at_10_per_μm_eV": 8.65, "direct_absorption_at_589_nm_per_μm": 0, "efficiency_of_an_ideal_solar_cell_0.5_μm_thick_by_direct_absorption_percent": 0.0}, "ground_state": {"method": "r²SCAN", "program": "dft", "energy_above_hull_meV_per_atom": 0, "magnetic_order": "none"}, "notes_on_the_results": {"notes": ["Every transition is moved up by 1.31 eV, which without the coupling would make the least direct gap 8.08 eV, as in HSE06. The coupling narrows r²SCAN's least direct gap by 0.11 eV, to 6.67 eV, which the shift makes 7.98 eV. It narrows r²SCAN's band gap by 0.20 eV, and the same change turns the 7.90 eV in HSE06 into 7.70 eV.", "Up to 15 eV, the mean ε₂, smoothed, has peaks of 0.99 at 9.7 eV, 1.2 at 10.6 eV and 3.4 at 12.3 eV.", "Without the coupling, by the same functional and shift, absorption would reach 1 per μm at 8.08 eV, which is 0.18 eV above its band gap of 7.90 eV; the index at 589 nm would be 1.53; the Abbe number would be 91.4; a film's efficiency would be 0.0%.", "HSE06's own gap with the coupling is 7.60 eV, where this spectrum takes 7.70."]}, "run_times": {"this_property": ["HSE06 single point with band energies (3 atoms, 4×4×4 k-mesh, bands at 1 k-point): 16 s on 16 vCPUs (AMD EPYC).", "r²SCAN+SOC single point with band energies (3 atoms, 5×5×5 k-mesh, with a search for the band edges over many further k-points): 11 s on 4 vCPUs (AMD EPYC).", "r²SCAN+SOC single point with independent-particle optics (3 atoms, 6×6×6 k-mesh, 36×36×36 k-mesh for the optics, 42 empty bands): 2.6 min on 16 vCPUs (AMD EPYC).", "r²SCAN single point with independent-particle optics (3 atoms, 6×6×6 k-mesh, 36×36×36 k-mesh for the optics, 21 empty bands): 23 s on 16 vCPUs (AMD EPYC).", "r²SCAN single point with independent-particle optics (3 atoms, 6×6×6 k-mesh, 21 empty bands): 8 s on 4 vCPUs (AMD EPYC).", "Together these used 53 vCPU-minutes."]}}